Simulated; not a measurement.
{"title": "SiH₄(g) → SiH₃* + H*, at the two atoms of one dimer (bare Si and bare Ge) on Si₀.₅Ge₀.₅(001)-2×1, strained to the lattice of Si (−2.0%)", "sort": "dissociative adsorption", "process": "epitaxy on Si₀.₅Ge₀.₅ from the vapour, or its doping, pretreatment or contamination", "equation": "SiH₄(g) → SiH₃* + H*", "surface": "Si₀.₅Ge₀.₅(001)-2×1, strained to the lattice of Si (−2.0%): rows of dimers, eight to a cell. It is clean. The site is the two atoms of one dimer (Si and Ge), which are bare. In the equation, * marks a group on the surface.", "molecules": ["silane"], "series": [{"series": "dissociative adsorption, as the crystal changes (reaction: SiH₄(g) → SiH₃* + H*; face: (001)-2×1; cover of the other sites: none; strain: that of growth on Si; at the two atoms of one dimer (bare Si and bare Ge))", "what_changes": "the crystal", "here": "Si₀.₅Ge₀.₅"}, {"series": "dissociative adsorption, as the site's atoms change (reaction: SiH₄(g) → SiH₃* + H*; crystal: Si₀.₅Ge₀.₅; face: (001)-2×1; cover of the other sites: none; site: the two atoms of one dimer; strain: that of growth on Si)", "what_changes": "the site's atoms", "here": "at the two atoms of one dimer (bare Si and bare Ge)"}, {"series": "dissociative adsorption, as the reaction changes (crystal: Si₀.₅Ge₀.₅; face: (001)-2×1; cover of the other sites: none; strain: that of growth on Si; at the two atoms of one dimer (bare Si and bare Ge))", "what_changes": "the reaction", "here": "SiH₄(g) → SiH₃* + H*"}], "method": {"slab": "The slab has 7 atomic layers, and was built, before its strain, at the weighted mean of the r²SCAN+rVV10 lattice constants of Si and Ge. Its atoms are in one fixed random arrangement, apart from the site's, and other arrangements would give other values. Its lowest two layers are held, as is the underside's ending of H. The top's reconstruction and cover were chosen, and weren't tested against others. For this record DFT relaxed all but the 64 held atoms of the slab's 144 (Ge₅₆Si₅₆H₃₂), in a periodic cell of 15.37 by 15.37 Å at 90° (2.36 nm²) that is 25 Å high.", "dft": "Plane-wave PAW DFT in our DFT code, with a cutoff of 510 eV (around which the plane waves fade out), the single k-point (0.25, 0.25), Gaussian smearing of 0.02 eV and a dipole correction. Each gas is one molecule in a box, at the same cutoff. Structures were converged on r²SCAN+rVV10's own forces, to 0.03 eV/Å unless a doubt says otherwise, by our optimiser, in which a learned potential only chooses the next point. Each energy is then a single point with a search for lower electronic states, magnetic ones included. The values in HSE06-D3(BJ), rev-vdW-DF2 and RPBE are such single points on r²SCAN+rVV10's structures, and not those methods' own minima or saddles. RPBE has no dispersion term, so can put a state that dispersion binds, as it does a large adsorbed molecule, far too high.", "search": "Paths were searched with the potential PET-MAD (PET-MAD-S 1.6, learned from r²SCAN without spin), with D3(BJ) added. From 2 choices of reacting atoms it relaxed 198 poses with the bonds half made, tried to climb from 19 of them to saddles, and drove the bonds from 52 other starts, and found 9 paths, repeats included. The choices were of these sorts: SiH₃ goes to the Si atom and H to the Ge atom; SiH₃ goes to the Ge atom and H to the Si atom. Some of those tries were on this slab with its other bare atoms of group IV capped by H, since the potential can let them catch the fragments. A saddle from there was only a first guess on the bare slab. 3 of the lowest paths were then tried in DFT. The record gives one that runs downhill from the gas if there is one, and otherwise the lowest, preferring those without side reactions. Each saddle has a negative curvature in DFT, and was followed down on both sides. A lower path, or another reaction altogether, may exist. Any barrier between the gas and the path's start wasn't searched for in DFT.", "zero_point_terms": "They are harmonic, from the vibrations of 11 atoms at and around the reacting bonds, with all the others held. Each is for r²SCAN+rVV10's own states, and needn't suit a method whose value is between others.", "warnings": "The optimiser's points go through the program's interface for dynamics, which can warn of a trajectory's energy whenever the search jumps to an unrelated structure. A real change of electronic state at a given structure shows against its single point, and is then listed as a doubt."}, "known_errors": ["This sort of step missed our check against measurements. Against 3 measured activation energies of hydrides' and HCl's sticking on Si(001) and Ge(001), with zero-point terms added and the lowest of our mechanisms for each, r²SCAN+rVV10 was off by 0.33 eV on average (98% of their mean size), and too low in each. On the same structures the error was 0.26 eV (77%) in HSE06-D3(BJ), 0.21 eV (62%) in rev-vdW-DF2, 0.19 eV (57%) in RPBE. An apparent activation energy of sticking is only a rough measure of the saddle's energy from the gas.", "In 94 random steps of this kind, a second search with two to four times the tries found a path more than 0.1 eV lower, or one with no barrier, in 6, where barriers averaged 1.0 eV. Six slower ones hadn't ended, and neither search can find a mechanism that wasn't among its routes.", "On our structures, mostly of non-metals, VASP's single points repeated 133 of r²SCAN+rVV10's barriers to 0.008 eV on average (1% of their mean size), and 159 reaction energies to 0.012 eV (1%). A finer k-mesh moved such values by under 0.01 eV on average (under 1%), and by 0.17 eV at most.", "Energies are electronic ones, extrapolated to no smearing, with no zero-point, thermal or entropy terms and no spin–orbit coupling. They hold for this slab and coverage, and the slab's size wasn't varied for this case."], "doubts": ["Some of these results are doubtful; see the notes after them."], "reacting_bonds": {"site_and_mechanism": "SiH₃ goes to the Si atom and H to the Ge atom", "bonds_to_form": ["Si145–Si11", "H146–Ge12"], "bonds_to_break": ["Si145–H146"]}, "outcome": "One saddle was found on the path.", "values": [{"quantity": "barrier", "definition": "The energy of the saddle less that of the adsorbed complex. The path itself starts 0.06 eV above the latter, and no barrier between those two was calculated.", "eV": null}, {"quantity": "saddle's energy from the gas", "definition": "The energy of the saddle less that of the reactants apart. It's negative where the saddle lies below the gas's level.", "eV": null}, {"quantity": "reverse barrier", "definition": "The energy of the saddle less that of the path's end.", "eV": null}, {"quantity": "largest rise", "definition": "Each method's own largest rise from one state to a later one, between the reactants and the products, among the states that it calculated. In r²SCAN+rVV10 it's from the adsorbed complex to the saddle.", "eV": null}, {"quantity": "adsorption energy", "definition": "The energy of the adsorbed complex less that of the reactants apart. It's negative where the gas binds, before it reacts. Only places near the reacting sites were searched.", "eV": {"r²SCAN+rVV10": -0.46, "HSE06-D3(BJ)": -0.57, "rev-vdW-DF2": -0.39, "RPBE": 0.12}, "agreement": "The slab's 3 methods with dispersion agree on the sign, and span 0.18 eV, or 39% of r²SCAN+rVV10's value. RPBE, without dispersion, has the opposite sign to r²SCAN+rVV10.", "zero_point_term_to_add_eV": {"r²SCAN+rVV10": 0.03}}, {"quantity": "reaction energy", "definition": "The energy of the path's end less that of the reactants apart. It's negative where the step releases energy. The product is the minimum in which this path ends, and may not be the lowest.", "eV": {"r²SCAN+rVV10": -1.74, "HSE06-D3(BJ)": -1.82, "rev-vdW-DF2": -1.4, "RPBE": -1.04}, "agreement": "The slab's 3 methods with dispersion agree on the sign, and span 0.42 eV, or 24% of r²SCAN+rVV10's value. RPBE, without dispersion, has the same sign as r²SCAN+rVV10.", "zero_point_term_to_add_eV": {"r²SCAN+rVV10": 0.05}}, {"quantity": "reaction energy to the lowest product found", "definition": "The same equation's energy, to the lowest product of a separate search over sites and conformers, which a learned potential proposed and DFT relaxed. No path to that product was calculated. This case's series take this value. Its route or site, before it relaxed: SiH₃ goes to the Ge atom and H to the Si atom. In it Si11 is bonded to H146, Si27, Ge23 and Ge12; Ge12 is bonded to Si145, Ge24, Ge28 and Si11; Si145 is bonded to H147, H148, H149 and Ge12; H146 is bonded to Si11.", "eV": {"r²SCAN+rVV10": -1.86, "HSE06-D3(BJ)": -1.93, "rev-vdW-DF2": -1.52, "RPBE": -1.16}, "agreement": "The slab's 3 methods with dispersion agree on the sign, and span 0.41 eV, or 22% of r²SCAN+rVV10's value. RPBE, without dispersion, has the same sign as r²SCAN+rVV10."}], "notes": ["Some of this surface's bare mixed dimers have Si up, as a row's tilts were started alternating. ", "No rate is given, since the barrier or the vibrations that were calculated don't support one.", "HSE06-D3(BJ)'s values are less sure, since the program warned of the surface before the step, the saddle, the path's end and the adsorbed complex (dispersion reference change)."], "states": {"about": "All of these are r²SCAN+rVV10's, unless a key names another method. An atom's number is its place in the cell, and a bonded neighbour is any atom within about 1.3 times the sum of the covalent radii, which at a saddle can be a mere contact. Energies count from the surface before the step, with any arriving gas far away. An imaginary wavenumber is from DFT's curvature along a direction that the optimiser's model gave, so its size is a lower limit. Stiff vibrations are the harmonic ones above 1300 cm⁻¹, of the atoms around the reacting bonds alone. Bader's charges are left out where their basins were doubtful, and on a slab with covalent bonds between like atoms, where their signs can mislead. Löwdin's are on another scale, and are too positive by the electrons that their orbitals miss, as their mean shows. A slab's gap and edges are those of the whole thin slab at its k-points, surface states and underside included, so they aren't the material's own. Those points omit Γ, so they can overstate even the slab's gap, and serve only to compare states. Where a molecule has no bound empty level, its LUMO is a state of its box. The dipole is the whole cell's, and is positive where its positive end is on top.", "in_order": [{"state": "the surface before the step", "is": "a minimum", "bonded_neighbours_Å": {"Si11": "Si27 2.33, Ge23 2.35, Ge12 2.45", "Ge12": "Si11 2.45, Ge24 2.50, Ge28 2.50"}, "loewdin_charges_e": {"Si11": 0.27, "Ge12": -0.1, "mean of all atoms": 0.04}, "gap_eV": {"r²SCAN+rVV10": 0.8, "HSE06-D3(BJ)": 1.18}, "band_edges_from_the_vacuum_eV": {"r²SCAN+rVV10": {"highest_filled": -5.23, "lowest_empty": -4.44}, "HSE06-D3(BJ)": {"highest_filled": -5.37, "lowest_empty": -4.19}}, "dipole_e_Å": -0.18}, {"state": "the arriving gas", "is": "a molecule of SiH₄", "lengths_Å": {"Si145–H146": 1.48}, "stiff_vibrations_per_cm": [2237, 2242, 2243, 2244], "bonded_neighbours_Å": {"Si145": "H148 1.48, H147 1.48, H146 1.48, H149 1.48", "H146": "Si145 1.48"}, "loewdin_charges_e": {"Si145": 0.56, "H146": -0.08, "mean of all atoms": 0.05}, "homo_lumo_gap_eV": {"r²SCAN+rVV10": 8.81, "HSE06-D3(BJ)": 9.0}}, {"state": "the adsorbed complex", "is": "a minimum off the path, the lowest that was found with the gas whole, which may lie at another site", "energy_eV": -0.46, "lengths_Å": {"Si145–H146": 1.48, "H147–Si11": 1.83, "Si145–Si11": 3.06}, "stiff_vibrations_per_cm": [1828, 2235, 2260, 2267], "bonded_neighbours_Å": {"Si11": "H147 1.83, Si27 2.34, Ge23 2.38, Ge12 2.49", "Si145": "H149 1.48, H148 1.48, H146 1.48, H147 1.55", "H146": "Si145 1.48", "H147": "Si145 1.55, Si11 1.83"}, "loewdin_charges_e": {"Si11": 0.25, "Si145": 0.66, "H146": -0.04, "H147": -0.08, "mean of all atoms": 0.04}, "gap_eV": {"r²SCAN+rVV10": 0.79, "HSE06-D3(BJ)": 1.17}, "dipole_e_Å": 0.08, "other_bonds_since_the_reactants": "Si11–H147 formed"}, {"state": "the path's start", "is": "a minimum", "energy_eV": -0.41, "lengths_Å": {"Si145–Si11": 3.05, "H146–Ge12": 3.59, "Si145–H146": 1.48}, "other_bonds_since_the_reactants": "Si11–H147 formed"}, {"state": "the saddle", "is": "a saddle", "energy_eV": 0.74, "lengths_Å": {"Si145–Si11": 2.6, "H146–Ge12": 1.71, "Si145–H146": 1.9}, "angles_deg": {"H146–Si145–Si11": 77, "Si145–H146–Ge12": 122}, "imaginary_wavenumber_per_cm": 739, "stiff_vibrations_per_cm": [1546, 2091, 2150], "bonded_neighbours_Å": {"Si11": "H147 1.62, Si27 2.35, Si145 2.60, Ge23 2.37, Ge12 2.46", "Ge12": "H146 1.71, Ge24 2.46, Ge28 2.47, Si11 2.46", "Si145": "H149 1.50, H148 1.50, H147 1.71, H146 1.90, Si11 2.60", "H146": "Ge12 1.71, Si145 1.90"}, "loewdin_charges_e": {"Si11": 0.19, "Ge12": 0.03, "Si145": 0.3, "H146": 0.01, "mean of all atoms": 0.04}, "gap_eV": {"r²SCAN+rVV10": 0.77, "HSE06-D3(BJ)": 1.14}, "dipole_e_Å": -0.08, "other_bonds_since_the_reactants": "Si11–H147 formed"}, {"state": "the path's end", "is": "a minimum", "energy_eV": -1.74, "lengths_Å": {"Si145–Si11": 2.34, "H146–Ge12": 1.53, "Si145–H146": 4.05}, "stiff_vibrations_per_cm": [2069, 2187, 2210, 2221], "bonded_neighbours_Å": {"Si11": "Si145 2.34, Si27 2.35, Ge23 2.40, Ge12 2.43", "Ge12": "H146 1.53, Ge24 2.43, Ge28 2.43, Si11 2.43", "Si145": "H147 1.48, H149 1.49, H148 1.49, Si11 2.34", "H146": "Ge12 1.53"}, "loewdin_charges_e": {"Si11": 0.05, "Ge12": 0.11, "Si145": 0.41, "H146": -0.01, "mean of all atoms": 0.04}, "gap_eV": {"r²SCAN+rVV10": 0.8, "HSE06-D3(BJ)": 1.18}, "dipole_e_Å": -0.13}]}, "structures": {"about": "Positions in Å of the reacting groups and the atoms that hold them, with the vacuum along +z. The slab is periodic in its plane, so two bonded atoms may be printed a cell apart. The minima and saddles are r²SCAN+rVV10's.", "the path's start": "Si11 8.61 7.74 15.00; Ge12 10.98 7.76 15.78; Ge23 7.80 5.66 14.18; Ge24 11.49 5.91 14.19; Si27 7.85 9.74 14.03; Ge28 11.47 9.48 14.03; Si145 8.04 7.93 17.99; H146 8.64 6.60 18.24; H147 7.63 7.96 16.50; H148 6.74 8.10 18.68; H149 8.97 9.05 18.23", "the saddle": "Si11 8.35 7.70 15.16; Ge12 10.79 7.78 15.52; Ge23 7.76 5.63 14.17; Ge24 11.48 5.85 14.15; Si27 7.84 9.72 14.07; Ge28 11.51 9.59 14.00; Si145 8.59 7.19 17.70; H146 10.39 7.30 17.11; H147 7.57 7.95 16.56; H148 7.36 6.50 18.22; H149 8.60 8.51 18.40", "the path's end": "Si11 8.31 7.76 15.31; Ge12 10.74 7.74 15.38; Ge23 7.82 5.71 14.18; Ge24 11.49 5.80 14.13; Si27 7.85 9.70 14.06; Ge28 11.46 9.59 13.98; Si145 7.38 7.83 17.45; H146 11.37 7.81 16.78; H147 7.90 8.99 18.23; H148 5.90 7.96 17.32; H149 7.69 6.58 18.19"}, "notes_on_the_results": {"doubts": ["The program warned of the lowest product in HSE06-D3(BJ) (dispersion reference change)."]}, "run_times": ["relaxations with the learned potential PET-MAD and D3(BJ) (144 atoms): 67 s on 8 vCPUs (Intel Xeon).", "r²SCAN+rVV10 relaxation in our DFT code, with the learned potential PET-MAD choosing the steps, 14 runs (144 to 149 atoms): 59 to 197 s each on 16 vCPUs (AMD EPYC, Intel Xeon).", "r²SCAN+rVV10 single point in our DFT code, with a search for lower electronic states, 17 runs (144 to 149 atoms): 208 to 876 s each on 16 vCPUs (AMD EPYC, AMD EPYC 9755, Intel Xeon).", "search for the step's paths with the learned potential PET-MAD and D3(BJ), 2 runs (149 to 163 atoms): 3,036 to 4,565 s each on 16 vCPUs (AMD EPYC, Intel Xeon).", "r²SCAN+rVV10 relaxation of a molecule in our DFT code, with the learned potential PET-MAD choosing the steps (5 atoms): 19 s on 8 vCPUs (AMD EPYC).", "r²SCAN+rVV10 single point of a molecule in our DFT code, with a search for lower electronic states (5 atoms): 20 s on 8 vCPUs (AMD EPYC).", "r²SCAN+rVV10 search for saddles and their ends in our DFT code, with the learned potential PET-MAD choosing the steps (149 atoms): 1,372 s on 16 vCPUs (AMD EPYC).", "search for the lowest product with the learned potential PET-MAD and D3(BJ) (149 atoms): 286 s on 16 vCPUs (AMD EPYC).", "rev-vdW-DF2 single point in our DFT code, with a search for lower electronic states, 2 runs (144 to 149 atoms): 133 to 215 s each on 16 vCPUs (AMD EPYC, AMD EPYC 9755).", "RPBE single point in our DFT code, with a search for lower electronic states, 2 runs (144 to 149 atoms): 106 to 198 s each on 16 vCPUs (AMD EPYC, AMD EPYC 9755).", "HSE06-D3(BJ) single point in our DFT code, with a search for lower electronic states, 2 runs (144 to 149 atoms): 32 to 38 s each on one H100.", "rev-vdW-DF2 single point of a molecule in our DFT code, with a search for lower electronic states (5 atoms): 10 s on 8 vCPUs (AMD EPYC).", "RPBE single point of a molecule in our DFT code, with a search for lower electronic states (5 atoms): 6 s on 8 vCPUs (AMD EPYC).", "HSE06-D3(BJ) single point of a molecule in our DFT code, with a search for lower electronic states (5 atoms): 15 s on 8 vCPUs (AMD EPYC).", "rev-vdW-DF2 single points on 3 structures in our DFT code, with a search for lower electronic states (149 atoms): 658 s on 16 vCPUs (Intel Xeon).", "RPBE single points on 3 structures in our DFT code, with a search for lower electronic states (149 atoms): 255 s on 16 vCPUs (AMD EPYC).", "HSE06-D3(BJ) single points on 3 structures in our DFT code, with a search for lower electronic states (149 atoms): 113 s on one H100.", "r²SCAN+rVV10 force constants by finite differences in our DFT code, 4 runs (144 to 149 atoms): 637 to 1,501 s each on 16 vCPUs (AMD EPYC, Intel Xeon).", "r²SCAN+rVV10 force constants by finite differences in our DFT code (5 atoms): 48 s on 8 vCPUs (AMD EPYC)."]}